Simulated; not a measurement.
{"formula": "K2Li2TiSe4", "space_group": "I-42m", "property": "orbital make-up of the electronic states", "method": {"name": "r²SCAN+rVV10, with Löwdin's projections of the states", "program": "our DFT code", "known_error": "In our tests on 61 crystals, our DFT code and VASP agreed within 0.05 eV on a centre and 1 point on a share nine times in ten, but another choice of orbitals often changes a share by 10 to 60% of itself, and typically moves a centre by 0.1 eV, or by 0.3 for an early metal's d and 0.7 for a metal's p."}, "notes": ["Our DFT code projects the states on free atoms' orbitals, made orthogonal by Löwdin's method, and our own script averages over energy, so counts and shares are approximate.", "A shell's centre is the mean energy of the middle 80% of its filled states, over all its element's atoms, and its marks are the means around their 10% and 90% points. Its count includes its share of the bonds, so a formally empty shell has one too.", "Energies are from the valence-band top, and states are counted down to −17 eV. A shell may have gaps between its marks, so its centre is a mean and needn't be a level. Weight in a distant band can pull a mark far out, and the centre too.", "The shares of the highest filled and the lowest empty state are means over any states that are degenerate with them. Those within 0.3 eV can differ, since a flatter band nearby can outweigh that state.", "The rest of the states lies in shells that aren't named, such as most elements' outer s, or in no orbital, as between the atoms. Most metals' empty p shells aren't projected on, so their neighbours' counts and shares take in part of that weight.", "These states are calculated without spin–orbit coupling, which would split Se 4p.", "The remaining notes are on the crystal's structure and ground state.", "The gap in r²SCAN+rVV10 is typically 20 to 30% too narrow, by our tests."], "values": {"filled_shells": {"K 3p": {"electrons_per_atom": 6.0, "centre_eV": -13.16, "lower_mark_eV": -13.2, "upper_mark_eV": -13.0}, "Ti 3d": {"electrons_per_atom": 2.7, "centre_eV": -1.46, "lower_mark_eV": null, "upper_mark_eV": -1.2}, "Se 4p": {"electrons_per_atom": 5.0, "centre_eV": -1.22, "lower_mark_eV": -2.1, "upper_mark_eV": -0.2}}, "shares_within_0.3_eV_of_the_valence_band_top_percent": {"Se 4p": 98, "Ti 3d": 1, "the rest": 2}, "shares_within_0.3_eV_of_the_conduction_band_bottom_percent": {"Ti 3d": 75, "Se 4p": 15, "the rest": 10}, "shares_of_the_highest_filled_state_percent": {"Se 4p": 98, "Ti 3d": 1, "the rest": 2}, "shares_of_the_lowest_empty_state_percent": {"Ti 3d": 75, "Se 4p": 12, "the rest": 13}}, "structure": {"cell": {"a": 6.403, "c": 14.108}, "sites": [["K", "4e", 0, 0, 0.2786], ["Li", "4c", 0, 0.5, 0], ["Ti", "2a", 0, 0, 0], ["Se", "8i", 0.2181, 0.2181, 0.0934]], "relaxed_in": "r²SCAN+rVV10", "starting_structure": "a calculated one, made by putting other elements into a structure from the Materials Project or the Crystallography Open Database and relaxing it with the learned potential PET-OMat"}, "ground_state": {"method": "r²SCAN+rVV10", "program": "our DFT code", "energy_above_hull_meV_per_atom": 70, "magnetic_order": "none"}, "notes_on_the_results": {"notes": ["Part of Ti 3d lies far down, among the s bands, which pull its lower mark down to −4.5 eV, so that isn't given as a value.", "The highest energy at which K 3p holds most of the states is −13.06 eV, and the next band begins 1.30 eV above that.", "The remaining notes are on the crystal's structure and ground state.", "The crystal lies 70 meV per atom above another structure of this formula, one from our own calculations in space group P2/c."]}, "run_times": {"this_property": ["Our DFT code, r²SCAN+rVV10 single point with density of states (9 atoms, 5×5×5 k-mesh, 10×10×10 k-mesh for the density of states): 44 s on 16 vCPUs (Intel Xeon)."]}}